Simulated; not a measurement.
{"formula": "TlCuPtCl6", "space_group": "P312", "property": "refractive index and optical absorption", "method": {"name": "r²SCAN+rVV10 by independent particles, moved to HSE06's gap, without excitons, local fields, phonons or spin–orbit coupling", "program": "dft"}, "notes": ["Coordinates of k are in the reciprocal axes of the conventional cell.", "The remaining notes are on the crystal's structure and ground state.", "r²SCAN binds monovalent Cu in halides too weakly against divalent Cu and the metal, by 0.3 to 0.5 eV for each Cu atom in our tests against measurement. So it makes the real CuCl, CuBr and CuI unstable, and halides with less Cu too stable.", "r²SCAN+rVV10 puts Cu's and Ag's filled d levels too high, so such a compound's gap is typically 1 to 2 eV too narrow, and can close."], "caution": "Some of these results are doubtful; see the notes after them.", "structure": {"cell": {"a": 6.32, "c": 6.83}, "sites": [["Tl", "1a", 0, 0, 0], ["Cu", "1d", "1/3", "2/3", 0.5], ["Pt", "1f", "2/3", "1/3", 0.5], ["Cl", "6l", 0.3738, 0.0173, 0.6953]], "relaxed_in": "r²SCAN+rVV10", "starting_structure": "a calculated one from the Alexandria database"}, "values": {"refractive_index_at_589_nm": null, "onset_of_direct_absorption_at_1_per_μm_eV": null}, "ground_state": {"method": "r²SCAN+rVV10", "program": "dft", "energy_above_hull_meV_per_atom": 110, "magnetic_order": "none"}, "notes_on_the_results": {"notes": ["The unshifted direct gap is under 0.15 eV. The dipoles grow as one over that gap, and a shift doesn't shrink them, so the absorption near the edge can be far too high. So none of the figures in these notes is given as a value.", "Optical spectrum by independent particles, in the DFT code with r²SCAN+rVV10, without excitons, local fields, phonons or spin–orbit coupling. Every transition is moved up by 0.96 eV, which makes the least direct gap 1.08 eV, as in HSE06. The band gap in HSE06 is 1.05 eV, and without phonons nothing is absorbed between the two.", "The transition across r²SCAN+rVV10's least direct gap, at a point near k = (0.67, −0.33, 0.36), is weak: its Kane energy 2|p|²/m is 0.03 eV, as a mean over polarisations (0.05 across c and 0.00 along c). No transition at that point up to 3.0 eV higher has a mean Kane energy of 1 eV.", "Averaged over polarisations, absorption reaches 1 per μm (10⁴ cm⁻¹) at 1.08 eV, which is 0.02 eV above the band gap of 1.05 eV, and 10 per μm at 1.32 eV. At 589 nm (2.10 eV) it is 13 per μm.", "The polarisations' onsets lie close together: their spread, from where one reaches 1 per μm to where all do, is 0.02 eV.", "Up to 8 eV, the mean ε₂, smoothed by 0.1 eV, has 5 peaks, of which the lowest in energy and the most prominent are 11 at 1.4 eV, 2.3 at 2.2 eV, 4.9 at 4.9 eV and 5.9 at 6.6 eV.", "With the ions held, the mean permittivity is 6.86 in the static limit, for a long-wave index of 2.62 and a birefringence of 0.103. At 589 nm the mean refractive index is 2.27 (2.39 across c and 2.04 along c), with a birefringence of 0.354. That photon's energy lies above the direct gap, so the index there is the real part of a complex one, and can change fast with the wavelength. The mean index rises by 0.2811 from 656 to 486 nm, for an Abbe number of 4.4, which doesn't count, since the crystal absorbs at or near those wavelengths.", "Sunlight (AM1.5G) offers 45.5 mA/cm² above the band gap of 1.05 eV, of which a film 500 nm thick on a mirror, with no reflection at its front, absorbs 40.0. With only the radiative loss of a perfect absorber with that gap, the film's efficiency would be 27.9%.", "The shift exceeds the gap that it corrects, so the strength of the absorption near the edge is uncertain. With Tl, spin–orbit coupling could lower the edge by anything from almost nothing to about 1.2 eV, and no value from this spectrum is corrected for that. If p, d or f levels of Tl and Pt form a band edge, spin–orbit coupling mixes them, which can brighten a weak or forbidden transition, though not one that parity forbids."], "on_the_method": {"known_error": "Our tests don't cover a spectrum that fails its checks."}}, "run_times": {"this_property": ["HSE06 single point with band energies (9 atoms, 81 k-points, bands at 7 k-points): 48 s on 16 vCPUs (Intel Xeon).", "r²SCAN+rVV10 single point with independent-particle optics (9 atoms, 150 k-points, 75-point k-mesh for the optics, 94 bands, k·p interpolation between the k-points): 56 s on 4 vCPUs (Intel Xeon).", "r²SCAN+rVV10 single point with independent-particle optics (9 atoms, 150 k-points, 1 k-point for the optics, 17 empty bands): 62 s on 4 vCPUs (Intel Xeon).", "Together these used 21 vCPU-minutes."]}}